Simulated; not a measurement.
{"formula": "Ca2In", "space_group": "Pnma", "property": "electron–phonon coupling and superconductivity", "method": {"name": "Harmonic phonons and their coupling to the electrons by linear response in r²SCAN, without spin–orbit coupling, and then the isotropic Eliashberg equations, with an assumed μ* of 0.13, the conventional value (arXiv:cond-mat/9604124), which we take at the phonons' root mean square energy", "program": "dft", "known_error": "In our tests on 39 superconductors it gave 0.3 to 5.5 times the measured transition temperature, and typically 1.3 times, on 20 its λ was typically 1.5 times the value inferred from experiment, and a few metals that hardly superconduct, or don't, got transitions of up to 12 K."}, "notes": ["The mesh of phonons stands for a supercell 12 Å wide. The electrons' smearing of 0.4 eV, with which the phonons were calculated, can hide a weak charge-density wave. For the sums over the Fermi surface, the phonons and their coupling were interpolated onto a much denser mesh.", "A transition temperature of zero means that none was found down to 0.1 K."], "caution": "Some of these results are doubtful; see the notes after them.", "values": {"electron_phonon_coupling_lambda": 0.32, "lambda_by_the_element_that_moves": {"Ca": 0.15, "In": 0.17}, "three_lowest_branches_share_of_lambda_percent": 29, "most_strongly_coupled_share_of_the_zone_that_gives_half_of_lambda_percent": 31, "superconducting_temperature_K": 0.0, "superconducting_temperature_at_other_mu_star_K": {"0.10": 0, "0.16": 0}, "superconducting_temperature_anisotropic_K": 0.0, "sommerfeld_coefficient_with_phonon_enhancement_mJ_per_K2_per_mol_of_formula_units": 5.4, "states_of_both_spins_at_fermi_level_per_eV_per_atom": 0.57, "plasma_energy_eV": 1.9, "root_mean_square_fermi_speed_1e6_m_per_s": 0.27, "coupling_weighted_logarithmic_mean_phonon_energy_meV": 8.7, "coupling_weighted_root_mean_square_phonon_energy_meV": 12, "lambda_times_mean_square_phonon_energy_meV2": 49, "phonon_energy_below_which_half_of_lambda_lies_meV": 8.2, "highest_phonon_energy_meV": 24}, "structure": {"cell": {"a": 7.24, "b": 5.368, "c": 9.917}, "sites": [["Ca", "4c", 0.0331, 0.25, 0.2008], ["Ca", "4c", 0.1738, 0.25, 0.5665], ["In", "4c", 0.2264, 0.25, 0.8888]], "relaxed_in": "r²SCAN", "starting_structure": "a measured one from the Crystallography Open Database"}, "ground_state": {"method": "r²SCAN", "program": "dft", "energy_above_hull_meV_per_atom": 0, "magnetic_order": "none"}, "notes_on_the_results": {"notes": ["The density of states is averaged over much less than 0.1 eV, and a mean over that range differs from it.", "With an eighth of the points on the mesh for the Fermi surface, λ comes out 2% lower. The full mesh's density of states is within 3% of the converged one. The phonons' own mesh wasn't refined. At q = (0, 0, 0.5), q = (0, 0.5, 0.5), q = (0.5, 0, 0), q = (0.5, 0, 0.5), q = (0.5, 0.5, 0) and q = (0.5, 0.5, 0.5) in the reciprocal axes of the cell that is given, where a distortion would double the primitive cell, the phonons are merely interpolated, so an instability there could be missed.", "The remaining notes are on the crystal's structure and ground state.", "Learned potentials relaxed some other structures of this formula and put them higher, and DFT didn't calculate them, so one may still be lower."]}, "run_times": {"this_property": ["r²SCAN single point (12 atoms, 36 k-points): 17 s on 4 vCPUs (AMD EPYC).", "r²SCAN single point (12 atoms, 240 k-points): 15 s on 16 vCPUs (AMD EPYC).", "r²SCAN relaxation (12 atoms, 96 k-points, 3 steps): 10 s on 16 vCPUs (AMD EPYC).", "r²SCAN DFPT electron–phonon coupling with its ground state, Boltzmann resistivity and Eliashberg equations (12 atoms, 108 k-points, 4-point q-mesh, 2,048-point fine k- and q-mesh): 44 min on 60 vCPUs (Intel Xeon).", "Together these used 44 vCPU-hours."]}}